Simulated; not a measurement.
{"material": "amorphous Ge₁₂Sb₁₂Se₇₆", "family": "chalcogenide glasses", "design": {"Ge": 12, "As": 0, "Sb": 12, "Si": 0, "Ga": 0, "chalcogens": {"Se": 100}}, "nominal_atomic_percent": {"Ge": 12, "Sb": 12, "Se": 76.0}, "method": "Two learned potentials were used, both NEPs fitted to r²SCAN-D3. The second is the first, fitted further with 1,739 structures of Sb with S, Se or Te. The first cooled 16 melts of about 400 atoms from 1400 K at 0.5 K/ps in LAMMPS. The second cooled 16 melts of about 400 atoms from 1400 K at 0.5 K/ps in LAMMPS. The melts were cooled under 0.1 GPa, which was then released. The density and the number density are the first potential's, at 300 K, over the 16 of its glasses that stayed amorphous. The neighbours are the second's, at 300 K, over the 16 of its own that stayed amorphous, and its density is given apart, as that hasn't been compared with measurements. The mean coordination counts an atom's neighbours, which lie within 1.18 times the sum of the covalent radii. The neighbours are counted in the same way. The rest are means over small cells of about 82 atoms, which the second potential quenched faster, at its own density. r²SCAN-D3 in the DFT code relaxed the atoms without spin, with the volume held, and HSE06 was run on the result. A gap lies between a cell's highest filled and lowest empty levels at Γ. The gap without tail states leaves about four orbitals per hundred atoms out of each band. The formation energy is from the elements' crystals, with no correction. The quench is many orders of magnitude faster than any real melt's, and the glass has no hydrogen or pores, so a deposited film may be denser or lighter. This composition may crystallise or unmix when it is really melted. The potentials' structures are approximate, which can leave the gaps a little too narrow, and the second's haven't been compared with measurements.", "check_against_measurements": {"summary": "This method's density was compared with 44 bulk chalcogenide glasses. It was 5% low on average and 12% low at worst, and a change between any two was off by 4.4% (root mean square). Between like glasses of one series it did no better than keeping the volume of an atom constant. The error follows the composition, for a reason that is unchecked. Ge–As–Se glasses with at most 25% Ge and at least 60% Se were 6 to 10% too light and GeS₂ 12%, while selenides with 33 to 40% Ge were within 2%, glasses with Ga within about 3%, and tellurides 0 to 5% too light. The number density is the same quantity over the known mean mass, so it has the same errors. No deposited film was compared, and nor was any gap, formation energy or coordination number.", "properties": {"density": {"bar": "met", "least_change_taken_as_resolved": "13%"}, "number density": {"bar": "met", "least_change_taken_as_resolved": "13%"}}}, "density_g_per_cm3": {"mean": 4.405, "standard_error": 0.009}, "atoms_per_nm3": {"mean": 31.831, "standard_error": 0.063}, "mean_coordination": {"mean": 2.376, "standard_error": 0.002}, "formation_energy_ev_per_atom": {"mean": -0.096, "standard_error": 0.003}, "r2scan_gap_ev": null, "r2scan_gap_without_tail_states_ev": {"mean": 1.723, "standard_error": 0.03}, "hse06_gap_ev": null, "hse06_gap_without_tail_states_ev": {"mean": 2.271, "standard_error": 0.038}, "each_glass_density_g_per_cm3": [4.451, 4.411, 4.434, 4.379, 4.396, 4.448, 4.403, 4.347, 4.362, 4.452, 4.364, 4.391, 4.403, 4.445, 4.429, 4.37], "neighbours": {"Ge": {"Se": {"number": 4.0, "distance_angstrom": 2.389}}, "Sb": {"Se": {"number": 3.076, "distance_angstrom": 2.643}}, "Se": {"Ge": {"number": 0.632, "distance_angstrom": 2.389}, "Sb": {"number": 0.486, "distance_angstrom": 2.643}, "Se": {"number": 0.892, "distance_angstrom": 2.362}}}, "small_cells": {"asked": 6, "relaxed": 6, "with_hse06": 6, "whose_relaxation_ended_early": 0, "with_crystalline_order": 0}, "second_potentials_density_g_per_cm3": {"mean": 4.248, "standard_error": 0.011}, "notes_on_the_results": {"why_null": "Values of r2scan_gap_ev and hse06_gap_ev that aren't known to be sound are left out."}, "run_times": ["the first learned potential's quench at 0.5 K/ps in LAMMPS, 4 melts to a run, 4 runs (400 atoms): 5,148 to 5,183 s each on 4 vCPUs (AMD EPYC).", "the second learned potential's quench at 0.5 K/ps in LAMMPS, 16 melts to a run: 5,697 s on 16 vCPUs (AMD EPYC).", "the second learned potential's quench of small cells in LAMMPS, 6 cells to a run: 93 s on 8 vCPUs (Intel Xeon).", "r²SCAN-D3 relaxation of the atoms in the DFT code, 6 cells to a run: 1,415 s on 16 vCPUs (Intel Xeon).", "HSE06 single point, 6 cells to a run: 190 s on 16 vCPUs (Intel Xeon).", "r²SCAN-D3 single point, 6 cells to a run: 104 s on 16 vCPUs (AMD EPYC)."]}